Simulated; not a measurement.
{"formula": "MnWO4", "space_group": "P2/c", "property": "the electronic and static permittivities, Born charges and optical vibrations at Γ", "method": {"name": "the dielectric response, starting from the crystal as relaxed in B3LYP", "program": "our DFT code", "run_in": "B3LYP", "as_run": ["Our DFT code calculated the response to a field and the vibrations at Γ by perturbation theory in B3LYP, for the relaxed crystal, in its magnetic order. The force constants come from a coarser k-mesh than usual, on which soft polar vibrations come out too soft."], "by_quantity": ["birefringence: B3LYP, of the electrons alone, at long wavelengths; in size", "refractive index: B3LYP, of the electrons alone, at long wavelengths"], "in_general": "Perturbation theory gives the electronic permittivity and, except in most magnets, the Born charges. Where it can't take the ground state's functional, another stands in. Harmonic vibrations give the ions' part. Against measurements, r²SCAN's electronic permittivity was typically 5% off (HSE06's 2%), at worst 31% high or 66% low, and the top frequency 3%. Across 120 crystals, r²SCAN's static permittivity was typically 4% off below 20, and 21% above. Our DFT code gives the electrons' response and force constants. A repeat uses VASP. Our own scripts take slopes where runs give only forces or Berry phases, impose symmetry and sum rules, find the modes, and apply Gonze and Lee's formulas."}, "notes": ["Our DFT code calculated the response to a field and the vibrations at Γ by perturbation theory in B3LYP, for the relaxed crystal, in its magnetic order. The force constants come from a coarser k-mesh than usual, on which soft polar vibrations come out too soft."], "values": {"electronic_permittivity": 4.71, "static_permittivity": 16.4, "refractive_index": 2.169, "birefringence": 0.164, "lowest_optical_vibration_at_Γ_in_cm⁻¹": 81, "highest_vibration_at_Γ_without_the_longitudinal_shift_in_cm⁻¹": 878, "highest_vibration_at_Γ_with_the_longitudinal_shift_in_cm⁻¹": 886}, "structure": {"cell": {"a": 4.849, "b": 5.856, "c": 5.027, "beta": 91.01}, "sites": [["Mn", "2e", 0, 0.1841, 0.25], ["W", "2f", 0.5, 0.6793, 0.25], ["O", "4g", 0.2497, 0.1306, 0.6051], ["O", "4g", 0.291, 0.3959, 0.0572]], "relaxed_in": "B3LYP", "starting_structure": "a measured one from the Crystallography Open Database"}, "notes_on_the_results": {"notes": ["Electronic permittivity ε∞, with the ions held: 4.35 along b, and from 4.70 to 5.06 in the plane of a and c, with a mean of 4.71. Well below the gap and above the vibrations, the mean gives a refractive index of 2.169, and the birefringence is 0.164.", "Born charges in e, as means over directions: Mn +2.84 (principal values +2.58, +2.64 and +3.32), W +6.13 (principal values +5.34, +5.68 and +7.39), O1 −2.14 (principal values −4.05, −1.40 and −0.95), O2 −2.35 (principal values −3.82, −2.25 and −1.00).", "Static permittivity, with the ions free and the cell held: 13.7 along b, and from 15.6 to 20.0 in the plane of a and c, with a mean of 16.4. Of the 11.7 that the ions add to the mean, 2.43 comes from the vibration at 246 cm⁻¹ (kinetic energy 84% O and 16% W), 1.62 from that at 154 cm⁻¹ (81% Mn and 13% W) and 1.55 from that at 254 cm⁻¹ (71% O and 28% Mn). The lowest vibration that adds 0.1 or more is at 148 cm⁻¹ (45% Mn and 45% O), and adds 1.22. The polar vibrations' mean frequency, weighted by what each adds and taken over inverse squares, is 219 cm⁻¹.", "Optical vibrations at Γ, without the longitudinal shift, run from 81 to 878 cm⁻¹, and number 33. The lowest one's kinetic energy is 80% W and 12% Mn, and the highest one's 96% O. With the field that a long polar wave brings, the highest frequency in any direction is 886 cm⁻¹."]}, "run_times": {"this_calculation": ["Our DFT code, B3LYP DFPT Γ-point phonons with their ground state (24 atoms, 18 k-points, spin-polarised): 77 min on 32 vCPUs (Intel Xeon).", "Our DFT code, B3LYP single point (24 atoms, 18 k-points, spin-polarised): 5.0 min on 16 vCPUs (Intel Xeon).", "Our DFT code, B3LYP DFPT permittivity and Born charges with their ground state (24 atoms, 18 k-points, spin-polarised): 9.1 min on 32 vCPUs (Intel Xeon).", "Together these used 47 vCPU-hours."]}}